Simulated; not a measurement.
{"formula": "La2NiZrS5", "space_group": "Cmc2_1", "property": "electric field gradients and quadrupole couplings", "method": {"name": "r²SCAN", "program": "our DFT code", "known_error": "In our tests on 74 crystals, 83 quadrupole couplings of various elements lay typically 10% from the measured ones, and within 25% four times in five, though small ones can be far off."}, "notes": ["The gradients are for atoms at rest. Vzz is the tensor's principal value of largest size. A coupling is the size of eQVzz/h, for the isotope's tabulated quadrupole moment Q (Stone, IAEA, INDC(NDS)-0833, 2021). A site's number counts its element's sites in the structure's order.", "The gradient at Ni is less sure than the known error says. In our repeats of gradients over 0.3 × 10²¹ V/m² that passed our other checks, our DFT code's and VASP's sizes differed by over a quarter at 17 of 48 sites of Ni and 12 of 44 of Ir, against 4% of all others."], "caution": "Some of these results are doubtful; see the notes after them.", "structure": {"cell": {"a": 3.848, "b": 16.507, "c": 11.798}, "sites": [["La", "4a", 0, 0.118, 0], ["La", "4a", 0, 0.1193, 0.3596], ["Ni", "4a", 0, 0.4324, 0.0939], ["Zr", "4a", 0, 0.1774, 0.6802], ["S", "4a", 0, 0.0287, 0.6864], ["S", "4a", 0, 0.3034, 0.3361], ["S", "4a", 0, 0.3064, 0.0305], ["S", "4a", 0, 0.3415, 0.6802], ["S", "4a", 0, 0.5001, 0.9298]], "relaxed_in": "r²SCAN", "starting_structure": "a calculated one from the Alexandria database"}, "values": {"sites": {"La1": {"Vzz_1e21_V_per_m2": 5.56, "asymmetry": 0.76, "Vzz_axis": "at 69° to its shortest bond (to S)", "isotope": "139La", "quadrupole_coupling_size_MHz": 27.7, "highest_NQR_line_MHz": 5.57}, "La2": {"Vzz_1e21_V_per_m2": -4.18, "asymmetry": 1.0, "isotope": "139La", "quadrupole_coupling_size_MHz": 20.8, "highest_NQR_line_MHz": 3.99}, "Ni": {"Vzz_1e21_V_per_m2": -3.23, "asymmetry": 0.71, "isotope": "61Ni", "quadrupole_coupling_size_MHz": 12.7, "highest_NQR_line_MHz": 6.85}, "Zr": {"Vzz_1e21_V_per_m2": -6.08, "asymmetry": 0.85, "isotope": "91Zr", "quadrupole_coupling_size_MHz": 25.9, "highest_NQR_line_MHz": 7.01}, "S1": {"Vzz_1e21_V_per_m2": -4.54, "asymmetry": 0.02, "isotope": "33S", "quadrupole_coupling_size_MHz": 7.62, "highest_NQR_line_MHz": 3.81}, "S2": {"Vzz_1e21_V_per_m2": -3.67, "asymmetry": 0.33, "isotope": "33S", "quadrupole_coupling_size_MHz": 6.15, "highest_NQR_line_MHz": 3.13}, "S3": {"Vzz_1e21_V_per_m2": 2.22, "asymmetry": 0.8, "isotope": "33S", "quadrupole_coupling_size_MHz": 3.73, "highest_NQR_line_MHz": 2.06}, "S4": {"Vzz_1e21_V_per_m2": 1.3, "asymmetry": 0.16, "isotope": "33S", "quadrupole_coupling_size_MHz": 2.19, "highest_NQR_line_MHz": 1.1}, "S5": {"Vzz_1e21_V_per_m2": 2.68, "asymmetry": 0.5, "isotope": "33S", "quadrupole_coupling_size_MHz": 4.5, "highest_NQR_line_MHz": 2.34}}}, "ground_state": {"method": "r²SCAN", "program": "our DFT code", "energy_above_hull_meV_per_atom": 38, "magnetic_order": "none"}, "notes_on_the_results": {"notes": ["At Ni, Zr, S1, S2, S3, S4 and S5, a coarser mesh of k-points may change the gradient by up to a quarter, or by 0.04 × 10²¹ V/m² where it is small.", "Where the asymmetry is near 1, Vzz's sign and axis say little.", "The remaining notes are on the crystal's structure and ground state.", "The ground state's bands, in r²SCAN, touch or overlap only slightly, and that functional can close a real gap."]}, "run_times": {"this_property": ["Our DFT code, r²SCAN single point with electric field gradients, 2 runs (18 atoms): 24 s (240 k-points) and 63 s (640 k-points) on 16 vCPUs (AMD EPYC)."]}}